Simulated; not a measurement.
{"formula": "MgSiAs2", "space_group": "I-42d", "property": "point defect", "of": {"defect": "C on As's site"}, "method": {"name": "r²SCAN supercell at one k-point, searched from several starting structures in PBEsol, corrected for its size, and set against HSE06's band edges", "program": "VASP 6.6.1, with our DFT code for the band edges and the permittivity, and pydefect 0.10.1 for the correction", "known_error": "Twenty-four acceptors' levels were 0.26 eV from measured ones on average, and mostly too deep, and localised holes were up to 0.8 eV too deep; formation energies were 0.5 eV off for Schottky and Frenkel pairs, nearly all in halides, and a like calculation of neutral oxygen vacancies was 0.8 eV off."}, "notes": ["Charges from +1 to −1 were calculated, in a supercell of 48 atoms whose images lie 10.8 Å apart. There, at one k-point, VASP relaxed six defect structures with PBEsol, and then, with r²SCAN, the best at each charge that the defect held. A relaxation stops, often at its first step in the second functional, once it is predicted to gain under 4 meV more in the first or 8 meV in the second, and that gain is counted. One that runs out of steps may have up to 50 meV left. The size correction (after Kumagai and Oba) uses a static permittivity of 10.7 to 11.0 by axis.", "The remaining notes are on the crystal's structure and ground state.", "The gap in r²SCAN is typically 20 to 30% too narrow, by our tests."], "caution": "Some of these results are doubtful; see the notes after them.", "values": {"host_band_gap_eV": 1.81, "stable_charges": [0, -1], "further_charges_may_be_stable": true, "transition_levels": [{"charges": "0/-1", "above_valence_band_eV": 0.19, "below_conduction_band_eV": 1.62}], "formation_energy_with_fermi_level_at_valence_band_top_eV": {"0": 2.9, "-1": 3.09}, "formation_energy_with_fermi_level_in_mid_gap_eV": 2.19, "growth_for_these_energies": {"favours_the_defect": "most", "chemical_potentials_from_elements_at_0_K_eV": {"C": -0.32, "As": -0.06}, "in_equilibrium_with": ["solid Mg₃As₂ from the Materials Project", "solid MgAs₄ from the Materials Project", "solid SiC from the Materials Project"]}, "unpaired_electrons": {"0": 1, "-1": 0}}, "structure": {"cell": {"a": 5.917, "c": 10.686}, "sites": [["Mg", "4a", 0, 0, 0], ["Si", "4b", 0, 0, 0.5], ["As", "8d", 0.2865, 0.25, 0.125]], "relaxed_in": "r²SCAN", "starting_structure": "a calculated one from the Materials Project"}, "ground_state": {"method": "r²SCAN", "program": "our DFT code", "energy_above_hull_meV_per_atom": 0, "magnetic_order": "none"}, "notes_on_the_results": {"notes": ["Aligned by the mean electrostatic potential, HSE06's valence-band top lies 0.22 eV below r²SCAN's, and its conduction-band bottom 0.07 eV above r²SCAN's, whose gap is 1.52 eV with the supercell's settings. Unless it is said below, a deep level stays put while those edges move, so its depth changes by that edge's shift.", "At the level (0/−1) the hole is localised on a pair of As that were 3.79 Å apart. Its energy is taken from the orbital that it empties, in the distorted cell with that orbital filled, since r²SCAN would spread it out, and moves with the valence-band top from r²SCAN to HSE06. In our tests holes that spread this far over their neighbours came out 0.2 to 0.3 eV too deep in a cell of the usual size. It isn't known whether the defect can turn positive, since no starting structure put a second hole into the first one's distortion.", "At a charge of −1, it has 2 Si at 1.85 Å and 2 Mg at 2.24 Å, where As had 2 Si at 2.36 Å and 2 Mg at 2.62 Å. At a charge of 0 the defect has the localised hole. It is shared by two As, which close from 3.79 to 3.64 Å and hold 24% and 21% of its orbital.", "The following capture's numbers are only for information, and aren't settled, since the carrier is loosely trapped, and in GaN such a one's emission came out 0.8 eV too low. At a charge of 0 the defect can capture an electron from the conduction-band bottom, which frees 1.62 eV. The atoms then move, by 1.6 amu^½ Å in mass-weighted distance, and give 0.17 eV to phonons, so the emission peaks at 1.45 eV. Of that relaxation, 0.04 eV is the correction for the cell's size, mostly for the ions' polarisation beyond it. The motion and its forces are only those within the cell. By the forces that set off that motion, the phonons' mean energy is 37 meV, and so the Huang–Rhys factor is 4.6. That makes the band 0.18 eV wide at half its height in the cold, and 0.24 eV at 300 K. The two states' parabolas cross 3.1 eV up, which is the classical barrier to capture without light. Any error in HSE06's gap passes into these energies.", "At a charge of 0 the hole is no deeper than so loose a carrier can come out too deep, so it may not be localised at all. Only the nearest neighbours are listed, so longer bonds may be left out."]}, "run_times": {"this_property": ["Our DFT code, r²SCAN single point (8 atoms, 75 k-points): 7 s on 4 vCPUs (Intel Xeon).", "Our DFT code, HSE06 single point with band energies (8 atoms, 75 k-points, bands at 3 k-points): 53 s on 16 vCPUs (Intel Xeon).", "Our DFT code, r²SCAN single point with band energies (8 atoms, 5×5×5 k-mesh, bands at 4 k-points): 11 s on 4 vCPUs (Intel Xeon).", "Our DFT code, r²SCAN DFPT Γ-point phonons, permittivity and Born charges with their ground state (8 atoms, 75 k-points, 144-point k-mesh for the field's response in a reduced basis): 3.8 min on 16 vCPUs (Intel Xeon).", "pydefect, finite-size charge corrections, 12 runs: 2 to 4 s each on 4 vCPUs, summing to 37 s.", "Its runs, timed or not, include those on the perfect crystal, and any on an element, but not those behind its hull of competing phases."]}}